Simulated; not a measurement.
{"material": "amorphous Zr₀.₆Zn₀.₄O₁.₆ on GaN", "family": "amorphous insulators on GaN and silicon carbide", "design": {"channel": "GaN", "host": "Zr", "guest": "Zn", "share": 0.4, "nitrogen": 0}, "what": "one periodic stack of amorphous Zr₀.₆Zn₀.₄O₁.₆ and GaN(0001), with two interfaces", "formula": "Ga120Zn18Zr27H18N120O81", "method": "Quenched from the melt with the learned potential PET-MAD, and partly relaxed in r²SCAN with the channel's inner planes held. The barriers use this stack's line-up, HSE06 edges for the channel, and dielectric-dependent PBE0 edges for the vibrating glass. The channel is two mirrored halves, whose backs are capped with hydrogen and face each other across a gap.", "check_against_measurements": {"summary": "Barriers for holes were compared with 18 photoemission values from three groups, mostly of simple oxides on GaN. A change of insulator within one group's values was 0.63 eV off, against 1.03 eV for predicting no change, but among the metal oxides alone it was hardly better than predicting no change. Barriers for electrons failed the same check (1.6 eV off, no better than no change), and oxynitrides, the interface's own dipole and the other properties are unchecked.", "properties": {"barrier for holes": {"bar": "missed, with an error in a change of 0.63 eV, where 0.5 was allowed and predicting no change gives 1.03", "least_change_taken_as_resolved": "0.65 eV"}}, "failed": {"barrier for electrons": "an error in a change of 1.63 eV, against a bar of 0.50 and 1.60 for predicting no change"}}, "known_limit": "Against 12 measured cases on GaN and SiC, ten of this method's conduction edges were within about 0.8 eV, as often high as low. MgO's was about 3 eV too low, and that of an oxide of Al and Ti 1.5 eV too high. So a change in the barrier for electrons between insulators was no better than predicting none.", "caveats": ["By our own rule, a cell is partly crystallised if its cations' strongest Bragg peak is over half a perfect crystal's. Glassy ones have 0.15 to 0.4 of it, and some lie between.", "The hybrid's gaps of these glasses can miss those of real films by about 2 eV either way. Silica's is 9.9 eV against a measured 8.9 (Afanas'ev and Stesmans, 2000), and MgO's barriers on GaN are 2.3 eV for holes and 0.1 for electrons, against a measured 1.2 and 2.8 (Supardan and colleagues, 2019)."], "against_photoemission": "This very pair wasn't compared. In the check's ZrO₂ on GaN, the insulator's conduction edge over the channel's valence edge is 0.32 eV below one group's measured value, and the barrier for holes is 0.75 eV above one group's measured value. This design may miss by another amount.", "quench_ps": 14.1, "partly_crystallised": false, "strongest_bragg_peak_of_the_cations": 0.295, "barriers_ev": {"electrons": 1.381, "holes": 0.751}, "r2scan_gap_at_one_k_point_ev": 2.265, "largest_force_left_ev_angstrom": 0.23, "structure_from_learned_potential": {"lattice_angstrom": [[9.567, 5.524, 0.0], [-9.567, 5.524, 0.0], [0.0, 0.0, 46.981]], "sites_fractional": [["Ga", 0.0023, 0.4995, 0.5975], ["Ga", 0.1637, 0.8327, 0.5966], ["Ga", 0.9996, 0.9994, 0.596], ["Ga", 0.1674, 0.335, 0.5967], ["Ga", 0.3347, 0.6699, 0.5971], ["Ga", 0.3326, 0.1683, 0.597], ["Ga", 0.4991, 0.4997, 0.5985], ["Ga", 0.6655, 0.8322, 0.5978], ["Ga", 0.5038, 0.0036, 0.5965], ["Ga", 0.6664, 0.3358, 0.5963], ["Ga", 0.8334, 0.6692, 0.5978], ["Ga", 0.838, 0.1687, 0.5949], ["N", 0.168, 0.6676, 0.5834], ["N", 0.3339, 0.0011, 0.5846], ["N", 0.1667, 0.168, 0.5832], ["N", 0.3356, 0.5029, 0.5843], ["N", 0.5007, 0.8352, 0.5835], ["N", 0.4993, 0.3354, 0.5836], ["N", 0.6641, 0.6648, 0.584], ["N", 0.8312, 0.9973, 0.5835], ["N", 0.6692, 0.1702, 0.583], ["N", 0.8355, 0.5023, 0.5846], ["N", 0.9986, 0.8324, 0.5826], ["N", 0.0036, 0.3361, 0.5823], ["Ga", 0.1669, 0.6666, 0.542], ["Ga", 0.3333, 0.0001, 0.5422], ["Ga", 0.1667, 0.167, 0.5418], ["Ga", 0.334, 0.5005, 0.5423], ["Ga", 0.5002, 0.8334, 0.542], ["Ga", 0.4998, 0.334, 0.542], ["Ga", 0.6662, 0.6662, 0.5424], ["Ga", 0.8328, 0.999, 0.5418], ["Ga", 0.6669, 0.1672, 0.5416], ["Ga", 0.8341, 0.5007, 0.5424], ["Ga", 0.9996, 0.8328, 0.5416], ["Ga", 0.001, 0.3343, 0.5414], ["N", 0.0, 0.5, 0.5283], ["N", 0.1667, 0.8333, 0.5283], ["N", 0.0, 0.0, 0.5283], ["N", 0.1667, 0.3333, 0.5283], ["N", 0.3333, 0.6667, 0.5283], ["N", 0.3333, 0.1667, 0.5283], ["N", 0.5, 0.5, 0.5283], ["N", 0.6667, 0.8333, 0.5283], ["N", 0.5, 0.0, 0.5283], ["N", 0.6667, 0.3333, 0.5283], ["N", 0.8333, 0.6667, 0.5283], ["N", 0.8333, 0.1667, 0.5283], ["Ga", 0.0, 0.5, 0.4866], ["Ga", 0.1667, 0.8333, 0.4866], ["Ga", 0.0, 0.0, 0.4866], ["Ga", 0.1667, 0.3333, 0.4866], ["Ga", 0.3333, 0.6667, 0.4866], ["Ga", 0.3333, 0.1667, 0.4866], ["Ga", 0.5, 0.5, 0.4866], ["Ga", 0.6667, 0.8333, 0.4866], ["Ga", 0.5, 0.0, 0.4866], ["Ga", 0.6667, 0.3333, 0.4866], ["Ga", 0.8333, 0.6667, 0.4866], ["Ga", 0.8333, 0.1667, 0.4866], ["N", 0.1667, 0.6667, 0.473], ["N", 0.3333, 1.0, 0.473], ["N", 0.1667, 0.1667, 0.473], ["N", 0.3333, 0.5, 0.473], ["N", 0.5, 0.8333, 0.473], ["N", 0.5, 0.3333, 0.473], ["N", 0.6667, 0.6667, 0.473], ["N", 0.8333, 1.0, 0.473], ["N", 0.6667, 0.1667, 0.473], ["N", 0.8333, 0.5, 0.473], ["N", 0.0, 0.8333, 0.473], ["N", 1.0, 0.3333, 0.473], ["Ga", 0.1667, 0.6667, 0.4314], ["Ga", 0.3333, 1.0, 0.4314], ["Ga", 0.1667, 0.1667, 0.4314], ["Ga", 0.3333, 0.5, 0.4314], ["Ga", 0.5, 0.8333, 0.4314], ["Ga", 0.5, 0.3333, 0.4314], ["Ga", 0.6667, 0.6667, 0.4314], ["Ga", 0.8333, 1.0, 0.4314], ["Ga", 0.6667, 0.1667, 0.4314], ["Ga", 0.8333, 0.5, 0.4314], ["Ga", 0.0, 0.8333, 0.4314], ["Ga", 1.0, 0.3333, 0.4314], ["N", 0.0, 0.5, 0.4177], ["N", 0.1667, 0.8333, 0.4177], ["N", 0.0, 0.0, 0.4177], ["N", 0.1667, 0.3333, 0.4177], ["N", 0.3333, 0.6667, 0.4177], ["N", 0.3333, 0.1667, 0.4177], ["N", 0.5, 0.5, 0.4177], ["N", 0.6667, 0.8333, 0.4177], ["N", 0.5, 0.0, 0.4177], ["N", 0.6667, 0.3333, 0.4177], ["N", 0.8333, 0.6667, 0.4177], ["N", 0.8333, 0.1667, 0.4177], ["Ga", 0.0, 0.5, 0.3761], ["Ga", 0.1667, 0.8333, 0.3761], ["Ga", 0.0, 0.0, 0.3761], ["Ga", 0.1667, 0.3333, 0.3761], ["Ga", 0.3333, 0.6667, 0.3761], ["Ga", 0.3333, 0.1667, 0.3761], ["Ga", 0.5, 0.5, 0.3761], ["Ga", 0.6667, 0.8333, 0.3761], ["Ga", 0.5, 0.0, 0.3761], ["Ga", 0.6667, 0.3333, 0.3761], ["Ga", 0.8333, 0.6667, 0.3761], ["Ga", 0.8333, 0.1667, 0.3761], ["N", 0.1667, 0.6667, 0.3625], ["N", 0.3333, 1.0, 0.3625], ["N", 0.1667, 0.1667, 0.3625], ["N", 0.3333, 0.5, 0.3625], ["N", 0.5, 0.8333, 0.3625], ["N", 0.5, 0.3333, 0.3625], ["N", 0.6667, 0.6667, 0.3625], ["N", 0.8333, 1.0, 0.3625], ["N", 0.6667, 0.1667, 0.3625], ["N", 0.8333, 0.5, 0.3625], ["N", 0.0, 0.8333, 0.3625], ["N", 1.0, 0.3333, 0.3625], ["H", 0.3333, 1.0, 0.3408], ["H", 0.1667, 0.1667, 0.3408], ["H", 0.3333, 0.5, 0.3408], ["H", 0.5, 0.8333, 0.3408], ["H", 0.6667, 0.6667, 0.3408], ["H", 0.6667, 0.1667, 0.3408], ["H", 0.8333, 0.5, 0.3408], ["H", 0.0, 0.8333, 0.3408], ["H", 1.0, 0.3333, 0.3408], ["Ga", 0.0054, 0.5054, 0.999], ["Ga", 0.1723, 0.8374, 0.0011], ["Ga", 0.005, 0.0024, 0.0009], ["Ga", 0.1708, 0.3397, 0.9995], ["Ga", 0.3403, 0.669, 0.0004], ["Ga", 0.3346, 0.1714, 0.9992], ["Ga", 0.5065, 0.5066, 0.9981], ["Ga", 0.6724, 0.8393, 0.0017], ["Ga", 0.5028, 0.004, 0.9989], ["Ga", 0.671, 0.3356, 0.0003], ["Ga", 0.8382, 0.6726, 0.0015], ["Ga", 0.837, 0.1672, 0.9999], ["N", 0.1722, 0.6681, 0.0137], ["N", 0.3384, 0.0072, 0.0134], ["N", 0.1704, 0.1716, 0.0132], ["N", 0.3402, 0.5031, 0.0136], ["N", 0.5036, 0.8392, 0.0135], ["N", 0.5037, 0.3376, 0.0123], ["N", 0.67, 0.6708, 0.0142], ["N", 0.8395, 0.0043, 0.0145], ["N", 0.6697, 0.1683, 0.0131], ["N", 0.837, 0.502, 0.0134], ["N", 0.0056, 0.8379, 0.0146], ["N", 0.0018, 0.3368, 0.0131], ["Ga", 0.1672, 0.6663, 0.0552], ["Ga", 0.3344, 0.0014, 0.055], ["Ga", 0.1675, 0.1676, 0.055], ["Ga", 0.3346, 0.5003, 0.055], ["Ga", 0.5001, 0.8343, 0.0552], ["Ga", 0.5003, 0.3342, 0.0546], ["Ga", 0.6666, 0.6666, 0.0554], ["Ga", 0.8344, 0.0008, 0.0557], ["Ga", 0.667, 0.1665, 0.055], ["Ga", 0.8342, 0.5, 0.0551], ["Ga", 0.0008, 0.8341, 0.0557], ["Ga", 0.0003, 0.334, 0.0548], ["N", 0.0, 0.5, 0.0689], ["N", 0.1667, 0.8333, 0.0689], ["N", 0.0, 0.0, 0.0689], ["N", 0.1667, 0.3333, 0.0689], ["N", 0.3333, 0.6667, 0.0689], ["N", 0.3333, 0.1667, 0.0689], ["N", 0.5, 0.5, 0.0689], ["N", 0.6667, 0.8333, 0.0689], ["N", 0.5, 0.0, 0.0689], ["N", 0.6667, 0.3333, 0.0689], ["N", 0.8333, 0.6667, 0.0689], ["N", 0.8333, 0.1667, 0.0689], ["Ga", 0.0, 0.5, 0.1106], ["Ga", 0.1667, 0.8333, 0.1106], ["Ga", 0.0, 0.0, 0.1106], ["Ga", 0.1667, 0.3333, 0.1106], ["Ga", 0.3333, 0.6667, 0.1106], ["Ga", 0.3333, 0.1667, 0.1106], ["Ga", 0.5, 0.5, 0.1106], ["Ga", 0.6667, 0.8333, 0.1106], ["Ga", 0.5, 0.0, 0.1106], ["Ga", 0.6667, 0.3333, 0.1106], ["Ga", 0.8333, 0.6667, 0.1106], ["Ga", 0.8333, 0.1667, 0.1106], ["N", 0.1667, 0.6667, 0.1242], ["N", 0.3333, 1.0, 0.1242], ["N", 0.1667, 0.1667, 0.1242], ["N", 0.3333, 0.5, 0.1242], ["N", 0.5, 0.8333, 0.1242], ["N", 0.5, 0.3333, 0.1242], ["N", 0.6667, 0.6667, 0.1242], ["N", 0.8333, 1.0, 0.1242], ["N", 0.6667, 0.1667, 0.1242], ["N", 0.8333, 0.5, 0.1242], ["N", 0.0, 0.8333, 0.1242], ["N", 1.0, 0.3333, 0.1242], ["Ga", 0.1667, 0.6667, 0.1658], ["Ga", 0.3333, 1.0, 0.1658], ["Ga", 0.1667, 0.1667, 0.1658], ["Ga", 0.3333, 0.5, 0.1658], ["Ga", 0.5, 0.8333, 0.1658], ["Ga", 0.5, 0.3333, 0.1658], ["Ga", 0.6667, 0.6667, 0.1658], ["Ga", 0.8333, 1.0, 0.1658], ["Ga", 0.6667, 0.1667, 0.1658], ["Ga", 0.8333, 0.5, 0.1658], ["Ga", 0.0, 0.8333, 0.1658], ["Ga", 1.0, 0.3333, 0.1658], ["N", 0.0, 0.5, 0.1795], ["N", 0.1667, 0.8333, 0.1795], ["N", 0.0, 0.0, 0.1795], ["N", 0.1667, 0.3333, 0.1795], ["N", 0.3333, 0.6667, 0.1795], ["N", 0.3333, 0.1667, 0.1795], ["N", 0.5, 0.5, 0.1795], ["N", 0.6667, 0.8333, 0.1795], ["N", 0.5, 0.0, 0.1795], ["N", 0.6667, 0.3333, 0.1795], ["N", 0.8333, 0.6667, 0.1795], ["N", 0.8333, 0.1667, 0.1795], ["Ga", 0.0, 0.5, 0.2211], ["Ga", 0.1667, 0.8333, 0.2211], ["Ga", 0.0, 0.0, 0.2211], ["Ga", 0.1667, 0.3333, 0.2211], ["Ga", 0.3333, 0.6667, 0.2211], ["Ga", 0.3333, 0.1667, 0.2211], ["Ga", 0.5, 0.5, 0.2211], ["Ga", 0.6667, 0.8333, 0.2211], ["Ga", 0.5, 0.0, 0.2211], ["Ga", 0.6667, 0.3333, 0.2211], ["Ga", 0.8333, 0.6667, 0.2211], ["Ga", 0.8333, 0.1667, 0.2211], ["N", 0.1667, 0.6667, 0.2348], ["N", 0.3333, 1.0, 0.2348], ["N", 0.1667, 0.1667, 0.2348], ["N", 0.3333, 0.5, 0.2348], ["N", 0.5, 0.8333, 0.2348], ["N", 0.5, 0.3333, 0.2348], ["N", 0.6667, 0.6667, 0.2348], ["N", 0.8333, 1.0, 0.2348], ["N", 0.6667, 0.1667, 0.2348], ["N", 0.8333, 0.5, 0.2348], ["N", 0.0, 0.8333, 0.2348], ["N", 1.0, 0.3333, 0.2348], ["H", 0.3333, 1.0, 0.2565], ["H", 0.1667, 0.1667, 0.2565], ["H", 0.3333, 0.5, 0.2565], ["H", 0.5, 0.8333, 0.2565], ["H", 0.6667, 0.6667, 0.2565], ["H", 0.6667, 0.1667, 0.2565], ["H", 0.8333, 0.5, 0.2565], ["H", 0.0, 0.8333, 0.2565], ["H", 1.0, 0.3333, 0.2565], ["O", 0.0425, 0.2334, 0.8511], ["Zr", 0.0316, 0.3269, 0.887], ["Zr", 0.9034, 0.0511, 0.8313], ["O", 0.36, 0.3179, 0.6956], ["Zn", 0.1675, 0.1951, 0.9426], ["O", 0.0711, 0.7538, 0.852], ["O", 0.8971, 0.0728, 0.789], ["O", 0.016, 0.8698, 0.7845], ["O", 0.8305, 0.7902, 0.6875], ["O", 0.6791, 0.3389, 0.7351], ["O", 0.5747, 0.3087, 0.9033], ["O", 0.1674, 0.5063, 0.6835], ["O", 0.3624, 0.6707, 0.9608], ["Zn", 0.2139, 0.157, 0.7782], ["Zn", 0.6908, 0.5109, 0.9434], ["Zr", 0.4369, 0.0605, 0.7692], ["Zr", 0.5072, 0.8553, 0.6627], ["O", 0.1168, 0.6999, 0.8003], ["Zr", 0.821, 0.3954, 0.7699], ["Zr", 0.1552, 0.6679, 0.6621], ["O", 0.293, 0.7447, 0.8604], ["Zr", 0.4818, 0.1676, 0.9368], ["O", 0.2504, 0.5051, 0.8422], ["O", 0.3819, 0.1997, 0.7548], ["O", 0.0113, 0.6807, 0.6849], ["O", 0.4376, 0.3255, 0.8284], ["O", 0.0088, 0.5083, 0.9586], ["Zn", 0.6368, 0.4373, 0.8231], ["O", 0.3305, 0.8275, 0.683], ["O", 0.1785, 0.3537, 0.9608], ["Zn", 0.3233, 0.5034, 0.6566], ["Zn", 0.1873, 0.5171, 0.942], ["Zn", 0.8373, 0.6152, 0.7061], ["O", 0.5345, 0.0112, 0.6357], ["O", 0.4919, 0.4911, 0.6402], ["O", 0.8305, 0.1563, 0.9601], ["O", 0.178, 0.8299, 0.9628], ["O", 0.278, 0.0201, 0.8537], ["O", 0.5241, 0.7042, 0.6889], ["Zr", 0.2149, 0.8604, 0.8851], ["Zr", 0.7217, 0.7248, 0.8714], ["Zn", 0.3395, 0.4903, 0.7609], ["O", 0.1797, 0.711, 0.9155], ["O", 0.0134, 0.1668, 0.913], ["O", 0.732, 0.556, 0.8573], ["Zr", 0.005, 0.8519, 0.6632], ["Zr", 0.3926, 0.6395, 0.8761], ["Zn", 0.1666, 0.22, 0.7147], ["O", 0.1377, 0.1062, 0.8178], ["O", 0.9545, 0.3688, 0.7944], ["O", 0.4879, 0.0113, 0.9588], ["O", 0.5052, 0.1741, 0.6944], ["Zr", 0.1251, 0.9084, 0.8223], ["O", 0.0132, 0.9938, 0.6345], ["O", 0.6334, 0.9774, 0.6949], ["O", 0.2096, 0.4817, 0.9015], ["Zr", 0.551, 0.8133, 0.7297], ["Zr", 0.6867, 0.1673, 0.7159], ["O", 0.6352, 0.2786, 0.85], ["O", 0.3359, 0.1869, 0.6365], ["Zr", 0.5554, 0.7062, 0.9345], ["O", 0.6419, 0.3205, 0.6357], ["O", 0.4517, 0.7753, 0.91], ["O", 0.7441, 0.066, 0.8416], ["O", 0.2557, 0.9033, 0.7417], ["Zr", 0.0144, 0.259, 0.7682], ["O", 0.1728, 0.3388, 0.6363], ["Zn", 0.7124, 0.6391, 0.7639], ["Zr", 0.1265, 0.6073, 0.8367], ["Zr", 0.4283, 0.2116, 0.8683], ["Zn", 0.1614, 0.154, 0.656], ["O", 0.9684, 0.4598, 0.8605], ["O", 0.3337, 0.1843, 0.9581], ["O", 0.857, 0.1883, 0.6334], ["O", 0.6698, 0.3275, 0.9595], ["O", 0.0255, 0.4954, 0.6365], ["O", 0.5385, 0.5963, 0.899], ["Zr", 0.0134, 0.7139, 0.9357], ["Zr", 0.4923, 0.3053, 0.663], ["O", 0.0143, 0.5502, 0.7466], ["Zr", 0.6651, 0.6687, 0.6641], ["O", 0.1355, 0.8064, 0.6354], ["O", 0.8211, 0.6878, 0.6365], ["O", 0.3074, 0.9776, 0.7995], ["O", 0.0567, 0.8576, 0.9066], ["Zn", 0.8484, 0.3301, 0.9455], ["O", 0.7452, 0.5108, 0.7889], ["O", 0.8852, 0.6998, 0.7424], ["O", 0.5656, 0.716, 0.8508], ["O", 0.3386, 0.6783, 0.6375], ["O", 0.8127, 0.2749, 0.6834], ["O", 0.0717, 0.1089, 0.7481], ["O", 0.7526, 0.8453, 0.91], ["O", 0.5475, 0.9928, 0.7441], ["Zn", 0.3446, 0.825, 0.942], ["O", 0.8491, 0.2397, 0.7438], ["O", 0.049, 0.1937, 0.6829], ["O", 0.1646, 0.3767, 0.7372], ["O", 0.5406, 0.5365, 0.9588], ["O", 0.83, 0.5586, 0.9128], ["O", 0.8534, 0.3077, 0.9048], ["O", 0.1646, 0.0036, 0.6846], ["Zn", 0.1678, 0.5462, 0.7256], ["O", 0.3781, 0.046, 0.9037], ["Zr", 0.5067, 0.3574, 0.727], ["Zn", 0.3041, 0.9743, 0.7025], ["Zn", 0.9059, 0.9337, 0.7613], ["Zr", 0.8602, 0.0114, 0.9373], ["O", 0.8853, 0.8738, 0.846], ["Zn", 0.693, 0.1856, 0.6495], ["Zr", 0.9981, 0.3176, 0.6634], ["O", 0.2257, 0.3472, 0.7895], ["O", 0.0091, 0.0141, 0.9611], ["O", 0.6378, 0.807, 0.6371], ["O", 0.6877, 0.8605, 0.9625], ["O", 0.7034, 0.8124, 0.7518], ["O", 0.5203, 0.5106, 0.7502], ["Zn", 0.6773, 0.1665, 0.8241], ["Zr", 0.2517, 0.3186, 0.8344], ["O", 0.2997, 0.2816, 0.8747], ["Zr", 0.078, 0.7525, 0.7605], ["Zr", 0.778, 0.42, 0.8809], ["O", 0.6304, 0.2046, 0.7876], ["O", 0.8503, 0.6759, 0.963], ["O", 0.3651, 0.6659, 0.7433], ["O", 0.6415, 0.4907, 0.6895]]}, "structure_after_r2scan": {"lattice_angstrom": [[9.567, 5.524, 0.0], [-9.567, 5.524, 0.0], [0.0, 0.0, 46.981]], "sites_fractional": [["Ga", 0.0033, 0.4989, 0.5979], ["Ga", 0.1646, 0.8322, 0.5966], ["Ga", 0.0001, 0.999, 0.5966], ["Ga", 0.1674, 0.3339, 0.597], ["Ga", 0.336, 0.6697, 0.5972], ["Ga", 0.333, 0.1682, 0.5978], ["Ga", 0.4998, 0.4991, 0.5989], ["Ga", 0.6662, 0.8316, 0.598], ["Ga", 0.5052, 0.0039, 0.597], ["Ga", 0.6668, 0.335, 0.5972], ["Ga", 0.8339, 0.6688, 0.5981], ["Ga", 0.8384, 0.1685, 0.5957], ["N", 0.1687, 0.667, 0.5836], ["N", 0.3349, 0.0013, 0.5848], ["N", 0.1674, 0.1673, 0.5835], ["N", 0.3362, 0.5021, 0.5845], ["N", 0.502, 0.8354, 0.5837], ["N", 0.4999, 0.3349, 0.584], ["N", 0.6647, 0.6643, 0.5842], ["N", 0.832, 0.9974, 0.5838], ["N", 0.6703, 0.1705, 0.5833], ["N", 0.836, 0.5017, 0.585], ["N", 0.9993, 0.8324, 0.5829], ["N", 0.0038, 0.3354, 0.5825], ["Ga", 0.1669, 0.6664, 0.5421], ["Ga", 0.3336, 0.0003, 0.5425], ["Ga", 0.1668, 0.1669, 0.5421], ["Ga", 0.3341, 0.5004, 0.5424], ["Ga", 0.5004, 0.8336, 0.5421], ["Ga", 0.4999, 0.334, 0.5423], ["Ga", 0.6662, 0.6661, 0.5425], ["Ga", 0.8329, 0.9992, 0.5421], ["Ga", 0.6672, 0.1674, 0.5419], ["Ga", 0.8341, 0.5006, 0.5427], ["Ga", 0.9996, 0.8329, 0.5418], ["Ga", 0.0009, 0.3341, 0.5416], ["N", 0.0, 0.5, 0.5283], ["N", 0.1667, 0.8333, 0.5283], ["N", 0.0, 0.0, 0.5283], ["N", 0.1667, 0.3333, 0.5283], ["N", 0.3333, 0.6667, 0.5283], ["N", 0.3333, 0.1667, 0.5283], ["N", 0.5, 0.5, 0.5283], ["N", 0.6667, 0.8333, 0.5283], ["N", 0.5, 0.0, 0.5283], ["N", 0.6667, 0.3333, 0.5283], ["N", 0.8333, 0.6667, 0.5283], ["N", 0.8333, 0.1667, 0.5283], ["Ga", 0.0, 0.5, 0.4866], ["Ga", 0.1667, 0.8333, 0.4866], ["Ga", 0.0, 0.0, 0.4866], ["Ga", 0.1667, 0.3333, 0.4866], ["Ga", 0.3333, 0.6667, 0.4866], ["Ga", 0.3333, 0.1667, 0.4866], ["Ga", 0.5, 0.5, 0.4866], ["Ga", 0.6667, 0.8333, 0.4866], ["Ga", 0.5, 0.0, 0.4866], ["Ga", 0.6667, 0.3333, 0.4866], ["Ga", 0.8333, 0.6667, 0.4866], ["Ga", 0.8333, 0.1667, 0.4866], ["N", 0.1667, 0.6667, 0.473], ["N", 0.3333, 1.0, 0.473], ["N", 0.1667, 0.1667, 0.473], ["N", 0.3333, 0.5, 0.473], ["N", 0.5, 0.8333, 0.473], ["N", 0.5, 0.3333, 0.473], ["N", 0.6667, 0.6667, 0.473], ["N", 0.8333, 1.0, 0.473], ["N", 0.6667, 0.1667, 0.473], ["N", 0.8333, 0.5, 0.473], ["N", 0.0, 0.8333, 0.473], ["N", 1.0, 0.3333, 0.473], ["Ga", 0.1667, 0.6667, 0.4314], ["Ga", 0.3333, 1.0, 0.4314], ["Ga", 0.1667, 0.1667, 0.4314], ["Ga", 0.3333, 0.5, 0.4314], ["Ga", 0.5, 0.8333, 0.4314], ["Ga", 0.5, 0.3333, 0.4314], ["Ga", 0.6667, 0.6667, 0.4314], ["Ga", 0.8333, 1.0, 0.4314], ["Ga", 0.6667, 0.1667, 0.4314], ["Ga", 0.8333, 0.5, 0.4314], ["Ga", 0.0, 0.8333, 0.4314], ["Ga", 1.0, 0.3333, 0.4314], ["N", 0.0, 0.5, 0.4177], ["N", 0.1667, 0.8333, 0.4177], ["N", 0.0, 0.0, 0.4177], ["N", 0.1667, 0.3333, 0.4177], ["N", 0.3333, 0.6667, 0.4177], ["N", 0.3333, 0.1667, 0.4177], ["N", 0.5, 0.5, 0.4177], ["N", 0.6667, 0.8333, 0.4177], ["N", 0.5, 0.0, 0.4177], ["N", 0.6667, 0.3333, 0.4177], ["N", 0.8333, 0.6667, 0.4177], ["N", 0.8333, 0.1667, 0.4177], ["Ga", 0.0, 0.5, 0.3761], ["Ga", 0.1667, 0.8333, 0.3761], ["Ga", 0.0, 0.0, 0.3761], ["Ga", 0.1667, 0.3333, 0.3761], ["Ga", 0.3333, 0.6667, 0.3761], ["Ga", 0.3333, 0.1667, 0.3761], ["Ga", 0.5, 0.5, 0.3761], ["Ga", 0.6667, 0.8333, 0.3761], ["Ga", 0.5, 0.0, 0.3761], ["Ga", 0.6667, 0.3333, 0.3761], ["Ga", 0.8333, 0.6667, 0.3761], ["Ga", 0.8333, 0.1667, 0.3761], ["N", 0.1667, 0.6667, 0.3625], ["N", 0.3333, 1.0, 0.3625], ["N", 0.1667, 0.1667, 0.3625], ["N", 0.3333, 0.5, 0.3625], ["N", 0.5, 0.8333, 0.3625], ["N", 0.5, 0.3333, 0.3625], ["N", 0.6667, 0.6667, 0.3625], ["N", 0.8333, 1.0, 0.3625], ["N", 0.6667, 0.1667, 0.3625], ["N", 0.8333, 0.5, 0.3625], ["N", 0.0, 0.8333, 0.3625], ["N", 1.0, 0.3333, 0.3625], ["H", 0.3333, 1.0, 0.3408], ["H", 0.1667, 0.1667, 0.3408], ["H", 0.3333, 0.5, 0.3408], ["H", 0.5, 0.8333, 0.3408], ["H", 0.6667, 0.6667, 0.3408], ["H", 0.6667, 0.1667, 0.3408], ["H", 0.8333, 0.5, 0.3408], ["H", 0.0, 0.8333, 0.3408], ["H", 1.0, 0.3333, 0.3408], ["Ga", 0.9995, 0.5001, 0.999], ["Ga", 0.1667, 0.8328, 0.0003], ["Ga", 0.9998, 0.9983, 0.0006], ["Ga", 0.1667, 0.3357, 0.9997], ["Ga", 0.3356, 0.6653, 0.0001], ["Ga", 0.3296, 0.1674, 0.9989], ["Ga", 0.502, 0.5036, 0.9983], ["Ga", 0.6677, 0.8351, 0.0012], ["Ga", 0.4979, 0.9992, 0.9985], ["Ga", 0.6645, 0.3302, 0.9998], ["Ga", 0.8335, 0.668, 0.0013], ["Ga", 0.8325, 0.1627, 0.9997], ["N", 0.1675, 0.6643, 0.0134], ["N", 0.3336, 0.0028, 0.013], ["N", 0.1659, 0.1673, 0.0132], ["N", 0.3361, 0.5, 0.0136], ["N", 0.4996, 0.8354, 0.0133], ["N", 0.4986, 0.334, 0.0122], ["N", 0.6664, 0.6678, 0.0141], ["N", 0.8347, 0.9999, 0.0143], ["N", 0.665, 0.164, 0.0129], ["N", 0.8315, 0.4971, 0.0134], ["N", 0.0014, 0.8342, 0.0143], ["N", 0.9976, 0.3326, 0.0132], ["Ga", 0.1667, 0.6659, 0.0549], ["Ga", 0.3337, 0.0007, 0.0547], ["Ga", 0.1669, 0.167, 0.0549], ["Ga", 0.3341, 0.5001, 0.055], ["Ga", 0.4997, 0.8339, 0.055], ["Ga", 0.4997, 0.3338, 0.0545], ["Ga", 0.6663, 0.6665, 0.0553], ["Ga", 0.8337, 0.0003, 0.0555], ["Ga", 0.6663, 0.166, 0.0548], ["Ga", 0.8334, 0.4993, 0.055], ["Ga", 0.0004, 0.8337, 0.0554], ["Ga", 0.9997, 0.3334, 0.0548], ["N", 0.0, 0.5, 0.0689], ["N", 0.1667, 0.8333, 0.0689], ["N", 0.0, 0.0, 0.0689], ["N", 0.1667, 0.3333, 0.0689], ["N", 0.3333, 0.6667, 0.0689], ["N", 0.3333, 0.1667, 0.0689], ["N", 0.5, 0.5, 0.0689], ["N", 0.6667, 0.8333, 0.0689], ["N", 0.5, 0.0, 0.0689], ["N", 0.6667, 0.3333, 0.0689], ["N", 0.8333, 0.6667, 0.0689], ["N", 0.8333, 0.1667, 0.0689], ["Ga", 0.0, 0.5, 0.1106], ["Ga", 0.1667, 0.8333, 0.1106], ["Ga", 0.0, 0.0, 0.1106], ["Ga", 0.1667, 0.3333, 0.1106], ["Ga", 0.3333, 0.6667, 0.1106], ["Ga", 0.3333, 0.1667, 0.1106], ["Ga", 0.5, 0.5, 0.1106], ["Ga", 0.6667, 0.8333, 0.1106], ["Ga", 0.5, 0.0, 0.1106], ["Ga", 0.6667, 0.3333, 0.1106], ["Ga", 0.8333, 0.6667, 0.1106], ["Ga", 0.8333, 0.1667, 0.1106], ["N", 0.1667, 0.6667, 0.1242], ["N", 0.3333, 1.0, 0.1242], ["N", 0.1667, 0.1667, 0.1242], ["N", 0.3333, 0.5, 0.1242], ["N", 0.5, 0.8333, 0.1242], ["N", 0.5, 0.3333, 0.1242], ["N", 0.6667, 0.6667, 0.1242], ["N", 0.8333, 1.0, 0.1242], ["N", 0.6667, 0.1667, 0.1242], ["N", 0.8333, 0.5, 0.1242], ["N", 0.0, 0.8333, 0.1242], ["N", 1.0, 0.3333, 0.1242], ["Ga", 0.1667, 0.6667, 0.1658], ["Ga", 0.3333, 1.0, 0.1658], ["Ga", 0.1667, 0.1667, 0.1658], ["Ga", 0.3333, 0.5, 0.1658], ["Ga", 0.5, 0.8333, 0.1658], ["Ga", 0.5, 0.3333, 0.1658], ["Ga", 0.6667, 0.6667, 0.1658], ["Ga", 0.8333, 1.0, 0.1658], ["Ga", 0.6667, 0.1667, 0.1658], ["Ga", 0.8333, 0.5, 0.1658], ["Ga", 0.0, 0.8333, 0.1658], ["Ga", 1.0, 0.3333, 0.1658], ["N", 0.0, 0.5, 0.1795], ["N", 0.1667, 0.8333, 0.1795], ["N", 0.0, 0.0, 0.1795], ["N", 0.1667, 0.3333, 0.1795], ["N", 0.3333, 0.6667, 0.1795], ["N", 0.3333, 0.1667, 0.1795], ["N", 0.5, 0.5, 0.1795], ["N", 0.6667, 0.8333, 0.1795], ["N", 0.5, 0.0, 0.1795], ["N", 0.6667, 0.3333, 0.1795], ["N", 0.8333, 0.6667, 0.1795], ["N", 0.8333, 0.1667, 0.1795], ["Ga", 0.0, 0.5, 0.2211], ["Ga", 0.1667, 0.8333, 0.2211], ["Ga", 0.0, 0.0, 0.2211], ["Ga", 0.1667, 0.3333, 0.2211], ["Ga", 0.3333, 0.6667, 0.2211], ["Ga", 0.3333, 0.1667, 0.2211], ["Ga", 0.5, 0.5, 0.2211], ["Ga", 0.6667, 0.8333, 0.2211], ["Ga", 0.5, 0.0, 0.2211], ["Ga", 0.6667, 0.3333, 0.2211], ["Ga", 0.8333, 0.6667, 0.2211], ["Ga", 0.8333, 0.1667, 0.2211], ["N", 0.1667, 0.6667, 0.2348], ["N", 0.3333, 1.0, 0.2348], ["N", 0.1667, 0.1667, 0.2348], ["N", 0.3333, 0.5, 0.2348], ["N", 0.5, 0.8333, 0.2348], ["N", 0.5, 0.3333, 0.2348], ["N", 0.6667, 0.6667, 0.2348], ["N", 0.8333, 1.0, 0.2348], ["N", 0.6667, 0.1667, 0.2348], ["N", 0.8333, 0.5, 0.2348], ["N", 0.0, 0.8333, 0.2348], ["N", 1.0, 0.3333, 0.2348], ["H", 0.3333, 1.0, 0.2565], ["H", 0.1667, 0.1667, 0.2565], ["H", 0.3333, 0.5, 0.2565], ["H", 0.5, 0.8333, 0.2565], ["H", 0.6667, 0.6667, 0.2565], ["H", 0.6667, 0.1667, 0.2565], ["H", 0.8333, 0.5, 0.2565], ["H", 0.0, 0.8333, 0.2565], ["H", 1.0, 0.3333, 0.2565], ["O", 0.0192, 0.2065, 0.8522], ["Zr", 0.0186, 0.3154, 0.8866], ["Zr", 0.8863, 0.0315, 0.8312], ["O", 0.3647, 0.3184, 0.6972], ["Zn", 0.1565, 0.1878, 0.9419], ["O", 0.0399, 0.7168, 0.8514], ["O", 0.8886, 0.0879, 0.7901], ["O", 0.9539, 0.8289, 0.7828], ["O", 0.8342, 0.7813, 0.6888], ["O", 0.679, 0.3347, 0.738], ["O", 0.5539, 0.283, 0.9025], ["O", 0.1753, 0.5078, 0.6835], ["O", 0.3531, 0.6637, 0.9605], ["Zn", 0.2088, 0.1369, 0.7798], ["Zn", 0.6761, 0.4984, 0.9435], ["Zr", 0.4165, 0.0461, 0.7677], ["Zr", 0.5164, 0.8597, 0.663], ["O", 0.0953, 0.6992, 0.7999], ["Zr", 0.8626, 0.4455, 0.7652], ["Zr", 0.1619, 0.6686, 0.6619], ["O", 0.2665, 0.7139, 0.8579], ["Zr", 0.4626, 0.1485, 0.9358], ["O", 0.2211, 0.4701, 0.8446], ["O", 0.3824, 0.2004, 0.7538], ["O", 0.0169, 0.6796, 0.6846], ["O", 0.4154, 0.2908, 0.8287], ["O", 0.9959, 0.4963, 0.9588], ["Zn", 0.6151, 0.3944, 0.8215], ["O", 0.3372, 0.828, 0.6822], ["O", 0.1718, 0.3463, 0.9612], ["Zn", 0.3241, 0.5017, 0.6559], ["Zn", 0.1758, 0.5066, 0.942], ["Zn", 0.8402, 0.6063, 0.7045], ["O", 0.539, 0.0128, 0.636], ["O", 0.4943, 0.4917, 0.6407], ["O", 0.8214, 0.1461, 0.9602], ["O", 0.1639, 0.8174, 0.962], ["O", 0.2505, 0.9833, 0.8504], ["O", 0.5327, 0.7086, 0.6895], ["Zr", 0.1922, 0.8301, 0.8828], ["Zr", 0.6984, 0.6992, 0.8709], ["Zn", 0.3499, 0.4886, 0.7638], ["O", 0.1626, 0.689, 0.9149], ["O", 0.0032, 0.1575, 0.9131], ["O", 0.7057, 0.5294, 0.8576], ["Zr", 0.007, 0.8487, 0.663], ["Zr", 0.3701, 0.619, 0.8754], ["Zn", 0.1712, 0.2247, 0.7164], ["O", 0.1089, 0.0823, 0.8184], ["O", 0.9861, 0.409, 0.7952], ["O", 0.4764, 0.9989, 0.9585], ["O", 0.5123, 0.1738, 0.6945], ["Zr", 0.0717, 0.8697, 0.8227], ["O", 0.012, 0.9925, 0.6352], ["O", 0.6406, 0.9825, 0.6951], ["O", 0.1976, 0.4641, 0.9024], ["Zr", 0.561, 0.8181, 0.73], ["Zr", 0.6938, 0.1728, 0.7184], ["O", 0.6169, 0.2494, 0.8511], ["O", 0.3367, 0.1869, 0.6373], ["Zr", 0.5427, 0.6965, 0.9337], ["O", 0.6428, 0.3205, 0.6366], ["O", 0.4352, 0.7605, 0.9087], ["O", 0.7199, 0.026, 0.8445], ["O", 0.2571, 0.8969, 0.7372], ["Zr", 0.0265, 0.2748, 0.771], ["O", 0.1727, 0.3355, 0.6364], ["Zn", 0.7328, 0.6477, 0.7688], ["Zr", 0.095, 0.5731, 0.8332], ["Zr", 0.4057, 0.1762, 0.8673], ["Zn", 0.1612, 0.1527, 0.6568], ["O", 0.9466, 0.4353, 0.8597], ["O", 0.3219, 0.1734, 0.9579], ["O", 0.8578, 0.1889, 0.6342], ["O", 0.6525, 0.3136, 0.9593], ["O", 0.0294, 0.4947, 0.6367], ["O", 0.5238, 0.5802, 0.8991], ["Zr", 0.998, 0.6951, 0.9351], ["Zr", 0.4925, 0.3039, 0.6643], ["O", 0.0608, 0.5798, 0.7466], ["Zr", 0.6669, 0.6671, 0.6646], ["O", 0.1383, 0.8056, 0.6354], ["O", 0.8227, 0.6865, 0.6369], ["O", 0.2339, 0.9603, 0.7893], ["O", 0.0367, 0.8314, 0.9047], ["Zn", 0.8332, 0.3179, 0.9453], ["O", 0.7461, 0.4907, 0.7919], ["O", 0.8697, 0.6298, 0.7444], ["O", 0.5434, 0.6906, 0.85], ["O", 0.3437, 0.6786, 0.6374], ["O", 0.8178, 0.277, 0.685], ["O", 0.0711, 0.1131, 0.7501], ["O", 0.7381, 0.8316, 0.9089], ["O", 0.5525, 0.9971, 0.7439], ["Zn", 0.3298, 0.8133, 0.9406], ["O", 0.8643, 0.2649, 0.7459], ["O", 0.0535, 0.1971, 0.6843], ["O", 0.1768, 0.3827, 0.7393], ["O", 0.5316, 0.5316, 0.959], ["O", 0.8119, 0.536, 0.9132], ["O", 0.8394, 0.2915, 0.9049], ["O", 0.1655, 0.0018, 0.684], ["Zn", 0.1978, 0.5578, 0.725], ["O", 0.3543, 0.0188, 0.9028], ["Zr", 0.5139, 0.3644, 0.729], ["Zn", 0.3169, 0.9825, 0.6995], ["Zn", 0.8978, 0.9514, 0.7626], ["Zr", 0.8483, 1.0, 0.9365], ["O", 0.8748, 0.8492, 0.8433], ["Zn", 0.6951, 0.1876, 0.6513], ["Zr", 0.0002, 0.3176, 0.664], ["O", 0.2259, 0.3394, 0.7917], ["O", 0.9974, 0.0061, 0.9609], ["O", 0.6428, 0.807, 0.6375], ["O", 0.6777, 0.8503, 0.9619], ["O", 0.7097, 0.812, 0.7521], ["O", 0.5323, 0.511, 0.7546], ["Zn", 0.6418, 0.117, 0.8274], ["Zr", 0.2305, 0.2886, 0.8357], ["O", 0.2802, 0.2478, 0.8754], ["Zr", 0.0871, 0.7703, 0.7603], ["Zr", 0.7573, 0.3986, 0.8806], ["O", 0.5645, 0.1412, 0.7949], ["O", 0.84, 0.6648, 0.9628], ["O", 0.3831, 0.6686, 0.745], ["O", 0.6422, 0.4874, 0.6899]]}, "definitions": "The barrier for holes is the channel's valence edge less the insulator's, and that for electrons is the insulator's conduction edge less the channel's. By our own rule, the glass's valence edge passes over one filled level for every 20 anions, which in oxides usually puts it 0.2 to 0.7 eV under the highest, and with nitrogen can put it further. Its conduction edge passes over up to as many empty levels that are spread over fewer than ten atoms.", "run_times": ["r²SCAN and HSE06 on the channel's crystal (4 atoms): 11 s on 16 vCPUs (Intel Xeon).", "melt, quench and vibrations of the glass with PET-MAD, 6 runs (109 atoms): 2,096 to 2,521 s each on 4 vCPUs (AMD EPYC).", "r²SCAN relaxation of the glass in the DFT code, 6 runs (109 atoms): 171 to 1,187 s each on 16 vCPUs (AMD EPYC, Intel Xeon).", "levels of the glass in the DFT code, once with HSE06 and twice with dielectric-dependent PBE0, 6 runs (109 atoms): 314 to 492 s each on 16 vCPUs (AMD EPYC, Intel Xeon).", "melt and quench of the insulator on the channel with PET-MAD, 10 runs (294 atoms): 824 to 2,091 s each on 16 vCPUs (AMD EPYC, Intel Xeon).", "r²SCAN relaxation of the stack in the DFT code, 10 runs (384 atoms): 339 to 1,074 s each on 16 vCPUs (AMD EPYC, Intel Xeon)."]}